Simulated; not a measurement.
{"fragment": "CH3CCH", "formula": "C3H4", "face": "D0₂₃-ZrAl₃(110)", "about": "Part of a network of reactions for the thermal atomic layer deposition of ZrAl3 on itself. The slab was cut from the crystal at rev-vdW-DF2's lattice (a = 4.007, c = 17.296 Å), and is 8.6 Å thick, with its lowest 57% of atoms held and Al outermost. In rev-vdW-DF2 it had the lowest surface energy of 26 endings of 5 low-index faces that aren't polar, each in its smallest cell, at chemical potentials midway between those of the film's equilibria with its two neighbouring solids. In rev-vdW-DF2's tests of this slab with Cl, CO and an adatom, a finer k-mesh than the energies' moved an energy of adsorption by up to 0.03 eV (1.9%), a wider cell (where the site was the same) by 0.01 eV (0.7%), and more held layers by 0.05 eV (3.6%), where the percentages are of those energies' mean size. The film is taken to be this form of the crystal, though it may grow in another, or be amorphous.", "method": "Plane-wave PAW DFT. rev-vdW-DF2 made the structures and vibrations, from starts that learned potentials proposed, and r²SCAN+rVV10, optB88-vdW and RPBE are single points on those structures. optB88-vdW is close kin to rev-vdW-DF2, so their agreement shows little, and RPBE has no dispersion, so it binds large fragments too weakly. A star marks what is adsorbed. Each fragment is alone in its cell on a clean face, where a film that grows is crowded and rough. Energies are electronic, with no zero-point energy unless they say so. The slab is Al66Zr18, with its lowest 48 atoms held, in a cell of 1.47 nm² by 25 Å, with a dipole correction. Its k-mesh is 2×2 shifted for structures and 3×3 shifted for energies, which are extrapolated from a Gaussian smearing of 0.2 eV. Each energy had a search for lower electronic states. rev-vdW-DF2's also tested for a magnet, and the other methods have spin only where it found one. Free molecules and solids were relaxed in rev-vdW-DF2 too, in cells and meshes of their own, and each method has one cutoff for them and the slab. Atoms count as bonded within 1.22 times the sum of their covalent radii plus 0.1 Å, and hollows of different stacking aren't told apart. Wavenumbers are with the slab held still, so by the reduced mass the stretch of a bond to one of its atoms is too low, by up to about half where that atom is much the lighter.", "search": "The learned potential PET-MAD relaxed 112 starts, which were made by docking it at random sites. It then tried 64 changes to the lowest. Another learned potential relaxed 144 more starts. DFT relaxed 4 of the proposed structures.", "known_errors": ["Against 9 binding energies of H, O and small molecules on Ru, Rh and Ir, derived from measurements, the mean absolute error was 0.33 eV (29% of the mean size) in rev-vdW-DF2, 0.49 (43%) in r²SCAN+rVV10, 0.33 (29%) in optB88-vdW and 0.29 (25%) in RPBE. In rev-vdW-DF2, all of them were too strong. RPBE's error is mostly that of NH₃ and two alkanes, which it binds too weakly or not at all. In rev-vdW-DF2, 7 differences between them of over 0.2 eV (0.61 on average) were 25% off, and 100% had the right sign. So rev-vdW-DF2 missed our pass mark (0.2 eV and 25%, with differences under 50% off and 85% right in sign). Trends between faces are barely tested. No measured case had a halogen, a precursor or a large ligand, or was on Mo or a compound.", "A random 75 early fragments were searched again, about three times as hard and from another seed. In rev-vdW-DF2 that found a state over 0.1 eV lower (3% of a mean formation energy) in 6 of them, by at most 0.8 eV. The larger ones among them had had about 50 to 65 starts on PET-MAD, where later ones have 112."], "adsorption_energy_eV": {"reaction": "CH3CCH(g) → CH3CCH*", "rev-vdW-DF2": -2.37, "r²SCAN+rVV10": -2.59, "optB88-vdW": -2.33, "RPBE": -1.5, "range": "1.09 eV, 50% of their mean size (0.26 eV without RPBE)", "signs": "agree"}, "formation_energy_eV": {"reaction": "3 CH4(g) → CH3CCH* + 4 H2(g)", "rev-vdW-DF2": 2.47, "r²SCAN+rVV10": 2.72, "optB88-vdW": 2.44, "RPBE": 3.47, "range": "1.03 eV, 37% of their mean size (0.28 eV without RPBE)", "signs": "agree"}, "desorption": {"about": "Whole, by detailed balance with an ideal gas, assuming that every collision sticks with no barrier, on 15 sites a nm². It may react sooner. The adsorbate's atoms vibrate harmonically on a rigid slab, with imaginary modes and those under 50 cm⁻¹ raised to that, which understates the entropy of what is loosely bound.", "°C": [200, 300, 400], "rev-vdW-DF2_zero_point_change_on_adsorbing_eV": 0.04, "free_energy_of_adsorption_at_10_Pa_eV": {"rev-vdW-DF2": [-1.07, -0.81, -0.54], "r²SCAN+rVV10": [-1.29, -1.03, -0.76], "optB88-vdW": [-1.03, -0.76, -0.5], "RPBE": [-0.2, 0.07, 0.33]}, "log10_rate_constant_per_s": {"rev-vdW-DF2": [-7.3, -3.0, 0.0], "r²SCAN+rVV10": [-9.7, -5.0, -1.7], "optB88-vdW": [-6.9, -2.7, 0.3], "RPBE": [2.0, 4.6, 6.5], "range": [11.7, 9.6, 8.2], "range_without_RPBE": [2.8, 2.3, 2.0]}}, "in_rev-vdW-DF2": {"bonded": "C to 2 Al and 1 Zr (×2)", "bonds_to_the_slab_Å": {"C1–Al(s)": [2.06, 2.06], "C1–Zr(s)": [2.44], "C3–Al(s)": [2.09, 2.09], "C3–Zr(s)": [2.45]}, "own_bonds_Å": {"C1–H2": 1.1, "C1–C3": 1.48, "C3–C4": 1.52, "C4–H5": 1.1, "C4–H6": 1.1, "C4–H7": 1.1}, "bader_charge_e": -2.05, "bader_charges_e": {"C1": -1.1, "H2": 0.02, "C3": -0.99, "C4": 0.01, "H5": 0.0, "H6": -0.0, "H7": 0.0}, "work_function_eV": {"clean": 4.21, "with_it": 4.02}, "d_band_centre_of_the_bonded_atoms_when_clean_eV": 1.24, "largest_move_of_a_slab_atom_Å": 0.32, "wavenumbers_cm-1": "78 138 144 262 339 469 495 521 834 839 992 998 1100 1132 1343 1409 1422 2897 2932 2967 2969", "poses_and_their_eV_above_it_on_the_structures_mesh": [["C to 2 Al and 1 Zr (×2)", 0.0], ["C to 1 Al and 1 Zr (×2)", 0.36], ["C to 1 Al and 1 Zr (×2)", 0.56], ["C to 1 Al (×2)", 0.68]], "structure_Å": "C1 0.00 0.00 0.74; H2 0.38 -0.37 1.71; C3 -1.06 1.04 0.78; C4 -1.57 1.53 2.12; H5 -1.42 2.62 2.23; H6 -1.06 1.03 2.96; H7 -2.65 1.36 2.22; Zr(s) 0.90 -0.89 -1.35; Al(s) 0.71 1.74 -0.09; Al(s) -1.73 -0.74 -0.09; Zr(s) -1.93 1.90 -1.34"}, "run_times": ["a search for a fragment's poses with the learned potential PET-MAD (91 atoms): 364 s on 16 vCPUs (AMD EPYC).", "relaxations with a learned potential, and not DFT (91 atoms): 26 s on one shared H100.", "rev-vdW-DF2 relaxation of a slab, 5 runs (84 to 91 atoms): 34 to 144 s each on 16 vCPUs (AMD EPYC, Intel Xeon).", "rev-vdW-DF2 single point on a slab, with a search for lower electronic states, 3 runs (84 to 91 atoms): 63 to 272 s each on 16 vCPUs (AMD EPYC, Intel Xeon).", "r²SCAN+rVV10 single point on a slab, with a search for lower electronic states, 2 runs (84 to 91 atoms): 99 to 151 s each on 16 vCPUs (AMD EPYC).", "optB88-vdW single point on a slab, with a search for lower electronic states, 2 runs (84 to 91 atoms): 56 to 83 s each on 16 vCPUs (AMD EPYC, Intel Xeon).", "RPBE single point on a slab, with a search for lower electronic states, 2 runs (84 to 91 atoms): 31 to 75 s each on 16 vCPUs (AMD EPYC, Intel Xeon).", "rev-vdW-DF2 force constants of an adsorbate by finite differences in the DFT code, 2 runs (91 atoms): 319 to 400 s each on 16 vCPUs (AMD EPYC, Intel Xeon)."]}